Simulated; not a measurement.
{"formula": "La2ScAlO6", "space_group": "P2_1/c", "property": "point defect", "of": {"defect": "Sc on La's site"}, "method": {"name": "r²SCAN supercell at one k-point, searched from several starting structures in PBEsol, relaxed in VASP, given its energies by single points in our DFT code, corrected for its size, and set against HSE06's band edges", "program": "VASP 6.6.1 for the supercells' structures, with our DFT code for their energies, our DFT code for the band edges and the permittivity, our DFT code for the search for higher spins, and pydefect 0.10.1 for the correction", "known_error": "This sort of defect wasn't checked systematically, but donors' levels deeper than 0.1 eV were 0.4 eV from measured ones on average, and anion vacancies' 0.6 eV; formation energies were 0.5 eV off for Schottky and Frenkel pairs, nearly all in halides, and a like calculation of neutral oxygen vacancies was 0.8 eV off. All those tests but the oxygen vacancies' had VASP's energies for the supercells, and not our DFT code's. For those energies the cells weren't relaxed again in our DFT code, which would usually change the energies only slightly. A capture's relaxation and emission peak are more sensitive to that."}, "notes": ["Charges from +2 to −2 were calculated, in a supercell of 80 atoms whose images lie 11.1 Å apart. There, at one mean-value k-point, away from Γ, VASP relaxed 18 defect structures with PBEsol, and then, with r²SCAN, the best at each charge that the defect held. A relaxation stops, often at its first step in the second functional, once it is predicted to gain under 4 meV more in the first or 8 meV in the second, and that gain is counted. One that runs out of steps may have up to 50 meV left. The size correction (after Kumagai and Oba) uses a static permittivity of 26 to 30 by axis.", "O₂ is taken as no richer than at 1000 K and 1 bar, and all else is at 0 K.", "The remaining notes are on the crystal's structure and ground state.", "The gap in r²SCAN is typically 20 to 30% too narrow, by our tests."], "structure": {"cell": {"a": 5.555, "b": 5.548, "c": 9.593, "beta": 125.12}, "sites": [["La", "4e", 0.257, 0.0227, 0.7509], ["Sc", "2a", 0, 0, 0], ["Al", "2d", 0.5, 0, 0.5], ["O", "4e", 0.1869, 0.0118, 0.2605], ["O", "4e", 0.2743, 0.7136, 0.0391], ["O", "4e", 0.3273, 0.2322, 0.0394]], "relaxed_in": "r²SCAN", "starting_structure": "a calculated one from the Alexandria database"}, "values": {"host_band_gap_eV": 5.91, "stable_charges": [2, 0, -1, -2], "transition_levels": [{"charges": "+2/0", "above_valence_band_eV": 0.73, "below_conduction_band_eV": 5.17}, {"charges": "0/-1", "above_valence_band_eV": 5.27, "below_conduction_band_eV": 0.64}, {"charges": "-1/-2", "above_valence_band_eV": 5.65, "below_conduction_band_eV": 0.26}], "formation_energy_with_fermi_level_at_valence_band_top_eV": {"+2": null, "0": 1.61, "-1": 6.88, "-2": 12.53}, "formation_energy_with_fermi_level_in_mid_gap_eV": 1.61, "growth_for_these_energies": {"favours_the_defect": "most", "chemical_potentials_from_elements_at_0_K_eV": {"Sc": -1.32, "La": -1.2}, "in_equilibrium_with": ["the phases into which the crystal would decompose, in its place", "solid LaScO₃ from the Materials Project", "solid Sc₂O₃ from the Materials Project"]}, "opposite_growth": {"chemical_potentials_from_elements_at_0_K_eV": {"Sc": -1.51, "La": -0.76}, "in_equilibrium_with": ["the phases into which the crystal would decompose, in its place", "solid LaScO₃ from the Materials Project", "solid La₂O₃ from the Materials Project"], "adds_to_formation_energy_eV": 0.63}, "unpaired_electrons": {"+2": null, "0": 0, "-1": 1, "-2": 2}, "capture_of_a_carrier": {"charge_before": -1, "captures": "hole", "zero_phonon_line_eV": 5.27, "relaxation_energy_eV": 1.14, "mean_phonon_energy_meV": 50, "huang_rhys_factor": null, "classical_barrier_to_nonradiative_capture_eV": null, "emission_peak_if_radiative_eV": 4.14, "emission_width_at_300_K_eV": 0.65}}, "ground_state": {"method": "r²SCAN", "program": "our DFT code", "energy_above_hull_meV_per_atom": 17, "magnetic_order": "none"}, "notes_on_the_results": {"notes": ["Aligned by the mean electrostatic potential, HSE06's valence-band top lies 0.74 eV below r²SCAN's, and its conduction-band bottom 0.29 eV above r²SCAN's, whose gap is 4.88 eV with the supercell's settings. Unless it is said below, a deep level stays put while those edges move, so its depth changes by that edge's shift.", "The formation energies and levels are from single points in our DFT code with r²SCAN, at the same k-point, on the structures that VASP relaxed: the perfect cell's and the defect's at charges of +2, 0, −1 and −2, and also as the trapped hole distorts it. The elements' energies are our DFT code's too, as the chemical potentials are. The structures, the spins, the orbitals that decide which states count and the relaxation that follows a capture are VASP's. So are r²SCAN's own gap and band edges above, and the energy by which the perfect crystal traps a carrier, which therefore compares only roughly with the energies here.", "The level (+2/0) takes more than one electron at once (negative U), and there the charge +1 lies 0.11 eV higher with its hole self-trapped (and its self-interaction taken out).", "At a charge of 0, it has 8 O at 2.19 to 2.99 Å, where La had 8 O at 2.41 to 2.85 Å. At a charge of −1, with one unpaired electron and 70% of the atoms' spin on one Sc, it has 6 O at 2.24 to 2.47 Å, where La had 8 O at 2.41 to 2.85 Å (of which 3 O are now 3.07 to 3.28 Å away), and lies 0.7 Å off the site. At a charge of +2, it has 7 O at 2.10 to 2.88 Å, where La had 8 O at 2.41 to 2.85 Å (of which 2 O are now 3.05 to 3.26 Å away), and lies 0.6 Å off the site, and one O atom has moved 1.4 Å off its site, and two O have formed a bond of 1.52 Å. At a charge of −2, with two unpaired electrons and 51% of the atoms' spin on one Sc, it has 6 O at 2.29 to 2.41 Å, where La had 8 O at 2.41 to 2.85 Å (of which 3 O are now 3.19 to 3.36 Å away), and lies 0.8 Å off the site.", "These energies put the crystal 17 meV per atom above its competing phases of other formulas, which is within the functional's error, so it is taken as level with them, which narrows the chemical potentials' range or fixes them.", "Where a closed shell's last filled and first empty orbitals lay close in energy and were at least partly localised, our DFT code relaxed it in r²SCAN both without spin and as a triplet. For the charge of −2, where they lay 0.19 eV apart, the triplet was then relaxed in VASP too, and there it lies 0.21 eV lower than the closed shell, and so takes its place. No state with opposed spins and no net moment was sought.", "At a charge of −1 the defect can capture a hole from the valence-band top, which frees 5.27 eV. The atoms then move, and give 1.14 eV to phonons, so the emission peaks at 4.14 eV. Of that relaxation, 0.36 eV is the correction for the cell's size, mostly for the ions' polarisation beyond it. The motion and its forces are only those within the cell. By the forces that set off that motion, the phonons' mean energy is 50 meV. That makes the band 0.56 eV wide at half its height in the cold, and 0.65 eV at 300 K. The classical barrier to capture and the Huang–Rhys factor are too sensitive to the small forces that were left on the initial structure to be given. Any error in HSE06's gap passes into these energies. Stiff modes rule the phonons' mean energy, so a Huang–Rhys factor made from it would be a lower bound. The hole is taken from its band's edge, though by this method it first traps itself in this crystal, by at least 0.32 eV, which would lower the zero-phonon line by as much. In our tests in GaN, this method's emission peaks were 0.15 to 0.9 eV too low.", "Where Sc has a partly filled d or f shell, its levels are less sure, since r²SCAN misplaces such a shell. Much of the conduction-band bottom lies on La, whose 4f levels r²SCAN misplaces, so the defect's levels are less sure than usual. That near the conduction-band bottom, and at so high a charge, (−1/−2) may not lie in the gap at all, given the error of the correction for the cell's size.", "With the Fermi level at the valence-band top, the formation energy is 0.99 eV at a charge of +1. By these runs that charge is never stable.", "The level (+2/0) lies inside r²SCAN's own valence band, and would leave the gap if it moved with that edge to HSE06's. The level (−1/−2) lies inside r²SCAN's own conduction band, and would leave the gap if it moved with that edge to HSE06's. By this method, but for the move of the valence-band top to HSE06's, the last hole at a charge of +2 is bound hardly more deeply, if at all, than one that traps itself in the perfect crystal, which gains at least 0.32 eV with its self-interaction avoided. So it may belong or pass to the host, and that charge may not be stable. By this method, the last electron at a charge of −1 and −2 is bound hardly more deeply, if at all, than one that traps itself in the perfect crystal, which gains 0.56 eV with its self-interaction avoided. So it may belong or pass to the host, and those charges may not be stable. Each charge's spin was chosen at a k-point that splits degenerate levels, and in PBEsol unless another came close there or a triplet was run as above, so a higher one may be the true one. An electron that might trap itself beside it wasn't sought. This Sc has no valence electron left to give once the defect's charge is 0, so at +2 the further holes are on the host's atoms. Only the nearest neighbours are listed, so longer bonds may be left out. HSE06 often makes so wide a gap too narrow, by a few tenths of an eV or, in the widest, by over 2 eV, so levels may lie further from one edge or both than is given, and one just inside the true gap may be missed. The edges' error also passes into the formation energies of charged states, and of those with a shallow or localised carrier.", "With two or more holes, this defect may have a lower structure than the search found, since the atoms around it can then bond or move in more ways than were tried. So the values that this is likeliest to change aren't given, and the others are for the structures that were found."]}, "run_times": {"this_property": ["Our DFT code, r²SCAN single point (20 atoms, 36 k-points): 9 s on 4 vCPUs (Intel Xeon).", "Our DFT code, HSE06 single point with band energies (20 atoms, 24 k-points, bands at 4 k-points): 1.7 min on 16 vCPUs (AMD EPYC).", "Our DFT code, r²SCAN single point with band energies (20 atoms, 72 k-points, bands at 4 k-points): 17 s on 4 vCPUs (Intel Xeon).", "Our DFT code, r²SCAN DFPT Γ-point phonons, permittivity and Born charges with their ground state (20 atoms, 36 k-points, further k-points of its own for the field's response): 44 s on 16 vCPUs (AMD EPYC).", "pydefect, finite-size charge corrections, 30 runs: 2 to 5 s each on 4 vCPUs, summing to 89 s.", "Our DFT code, r²SCAN relaxation of a supercell's atoms, to compare its spins, 2 runs (80 atoms, 1 k-point): 2.2 min (3 steps) and 10 min (spin-polarised, 4 steps) on 4 vCPUs (Intel Xeon).", "Our DFT code, r²SCAN single point, 6 runs (80 atoms, 1 k-point): from 24 s to 1.8 min (spin-polarised, charged cell) on 4 vCPUs (Intel Xeon), summing to 6.0 min.", "Our DFT code, r²SCAN single point with band energies (20 atoms, 72 k-points, bands at 14 k-points): 41 s on 4 vCPUs (Intel Xeon).", "Its runs, timed or not, include those on the perfect crystal, and any on an element, but not those behind its hull of competing phases."]}}